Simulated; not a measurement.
{"formula": "Mg3In5Ga3", "space_group": "P-62m", "property": "electric field gradients and quadrupole couplings", "method": {"name": "r²SCAN", "program": "dft", "known_error": "In our tests on 74 crystals, 83 quadrupole couplings of various elements lay typically 10% from the measured ones, and within 25% four times in five, though small ones can be far off."}, "notes": ["The gradients are for atoms at rest. Vzz is the tensor's principal value of largest size. A coupling is the size of eQVzz/h, for the isotope's tabulated quadrupole moment Q (Stone, IAEA, INDC(NDS)-0833, 2021). A site's number counts its element's sites in the structure's order.", "Spin–orbit coupling is left out, which can move the gradients at and beside In. In our tests it moved some heavy elements' by next to nothing, and Bi's in Bi₂Se₃ by over half.", "At Mg, In1 and In2, a coarser mesh of k-points may change the gradient by up to a quarter, or by 0.04 × 10²¹ V/m² where it is small."], "caution": "Some of these results are doubtful; see the notes after them.", "structure": {"cell": {"a": 9.763, "c": 3.069}, "sites": [["Mg", "3f", 0.3932, 0, 0], ["In", "2d", "1/3", "2/3", 0.5], ["In", "3g", 0.6602, 0, 0.5], ["Ga", "3g", 0.1561, 0, 0.5]], "relaxed_in": "r²SCAN", "starting_structure": "a calculated one from the Alexandria database"}, "values": {"sites": {"Mg": {"Vzz_1e21_V_per_m2": 1.55, "asymmetry": 0.09, "isotope": "25Mg", "quadrupole_coupling_size_MHz": 7.48, "highest_NQR_line_MHz": 2.24}, "In1": {"Vzz_1e21_V_per_m2": -2.76, "asymmetry": 0.0, "isotope": "115In", "quadrupole_coupling_size_MHz": 51.4, "highest_NQR_line_MHz": 8.57}, "In2": {"Vzz_1e21_V_per_m2": 8.91, "asymmetry": 0.77, "isotope": "115In", "quadrupole_coupling_size_MHz": 166, "highest_NQR_line_MHz": 26.4}, "Ga": {"Vzz_1e21_V_per_m2": -5.17, "asymmetry": 0.57, "Vzz_axis": "at right angles to c", "isotope": "69Ga", "quadrupole_coupling_size_MHz": 21.4, "highest_NQR_line_MHz": 11.3}}}, "ground_state": {"method": "r²SCAN", "program": "dft", "energy_above_hull_meV_per_atom": 112, "magnetic_order": "none"}, "notes_on_the_results": {"notes": ["At Ga, a coarser mesh of k-points changes the gradient by 10%.", "By Löwdin's projections, Ga's p orbital along the axis of Vzz holds 0.89 electrons, and the two across it 0.68 each on average. These counts move charge from anions to cations, so they compare only between sites with like neighbours, and to about 0.03 electron. In our tests such counts followed large changes of a gradient, but not always those of about 10%."]}, "run_times": {"this_property": ["r²SCAN single point with electric field gradients (11 atoms, 1,029 k-points): 25 s on 16 vCPUs (Intel Xeon).", "r²SCAN single point with electric field gradients (11 atoms, 400 k-points): 30 s on 4 vCPUs (Intel Xeon).", "r²SCAN single point (11 atoms, 400 k-points): 41 s on 4 vCPUs (Intel Xeon).", "Together these used 11 vCPU-minutes."]}}